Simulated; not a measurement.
{"formula": "LiMn(PO4)(OH)", "space_group": "P-1", "property": "relaxed structure and formation energy", "method": {"name": "r²SCAN+U (U = 1.7 eV on Mn)", "program": "dft", "known_error": "On oxides and halides with a U in our tests, it missed measured formation enthalpies by 0.03 eV per atom and volumes by 1% on average. Its competing phases and elements may have used any of our builds. Put on one zero, their energies agreed within 0.13 meV per atom in nine of ten, but about one magnetic run in fifty ended in another state."}, "notes": ["A learned potential took the relaxation's first steps, and DFT finished it. No distortion of lower symmetry was looked for, except any that an order of spins or orbitals brings, so the crystal may be unstable against one.", "The hull is built from a list of measured and predicted phases of these elements, in the same method. Most of those were relaxed by a learned potential and then loosely by DFT, which in a few left the potential's cell as it was.", "The energies of the metals with a U, and of O₂, F₂ and Cl₂, each have a shift that is fitted to measured formation enthalpies.", "A label such as Mn1 counts that element's sites, in the structure's order.", "The formation energy is relative to bcc Li, Mn's fitted energy, H₂ molecules, black P (measured enthalpies usually start from red P or else from white P, which lies higher) and O₂'s fitted energy.", "Our list of phases has no other structure of this formula, so none was compared.", "The relaxed crystal is itself among the listed phases, one from the Materials Project.", "Its gap is called direct or indirect in the zone of the magnetic cell, which is twice as large as the crystal's primitive cell and folds its bands.", "In our tests on oxides, the gap in r²SCAN with a U missed measured ones by 0.5 eV on average, and was about as often too wide as too narrow.", "r²SCAN+U can choose the wrong magnetic order, or give one to a crystal that really has none."], "caution": "Some of these results are doubtful; see the notes after them.", "values": {"formation_energy_eV_per_atom": -2.221, "energy_above_hull_meV_per_atom": 0, "band_gap_eV": 1.11, "gap_is_direct": true, "least_direct_gap_eV": 1.11, "density_g_per_cm3": 3.33, "volume_Å3_per_atom": 9.63, "magnetic_order": "antiferromagnetic", "kind_of_order_is_decided_in_this_method": true, "net_moment_μB_per_formula_unit": 0.0, "dimensions_of_bonding": 3, "is_polar": false, "nearest_neighbours_Å": {"H–O": 0.99, "P–O": 1.52, "Mn–O": 1.89, "Li–O": 1.97}, "neighbours": {"Li": "5 O at 1.97 to 2.16 Å", "Mn1": "6 O (2 at 1.89, 2 at 1.98 and 2 at 2.20 Å) [MnO₆ octahedron, uneven bonds, angles 84 to 96°]", "Mn2": "6 O (2 at 1.92, 2 at 1.97 and 2 at 2.22 Å) [MnO₆ octahedron, uneven bonds, angles 84 to 96°]", "H": "1 O at 0.99 Å, facing 1 O at 1.74 Å (O–H···O 161°)", "P": "4 O (1 at 1.52, 1 at 1.53 and 2 at 1.56 Å)", "O1": "1 P at 1.53 Å, 2 Li at 1.97 and 2.07 Å and 1 Mn at 2.20 Å", "O2": "1 H at 0.99 Å, 2 Mn at 1.97 and 1.98 Å and 1 Li at 2.04 Å", "O3": "1 P at 1.52 Å and 1 Mn at 2.22 Å (P–O–Mn 137°)", "O4 and O5": "1 P at 1.56 Å, 1 Mn at 1.89 to 1.92 Å and 1 Li at 2.08 to 2.16 Å"}, "shortest_distances_of_other_pairs_Å": {"Li–Li": 2.73, "Li–Mn": 3.04, "Mn–Mn": 3.57}, "lowest_mixture_of_other_formulas": [{"formula": "MnPO4·H2O", "space_group": "C2/c", "share_of_atoms": 0.5, "formation_energy_eV_per_atom": -1.959}, {"formula": "Li3PO4", "space_group": "Pmn2_1", "share_of_atoms": 0.222, "formation_energy_eV_per_atom": -2.662, "structure_is_from": "the Materials Project"}, {"formula": "LiMnPO4", "space_group": "Pnma", "share_of_atoms": 0.194, "formation_energy_eV_per_atom": -2.533, "structure_is_from": "the Materials Project"}, {"formula": "MnO2", "space_group": "P4_2/mnm", "share_of_atoms": 0.083, "formation_energy_eV_per_atom": -1.836, "structure_is_from": "the Materials Project"}], "energy_above_that_mixture_meV_per_atom": -4}, "structure": {"cell": {"a": 5.116, "b": 5.469, "c": 7.145, "alpha": 106.31, "beta": 108.09, "gamma": 101.35}, "sites": [["Li", "2i", 0.2496, 0.6146, 0.1771], ["Mn", "1a", 0, 0, 0], ["Mn", "1b", 0, 0, 0.5], ["H", "2i", 0.3583, 0.0808, 0.3468], ["P", "2i", 0.3284, 0.6247, 0.7652], ["O", "2i", 0.1219, 0.6407, 0.8805], ["O", "2i", 0.1553, 0.9613, 0.2768], ["O", "2i", 0.2847, 0.7674, 0.6087], ["O", "2i", 0.3148, 0.3287, 0.6614], ["O", "2i", 0.3561, 0.2528, 0.0658]], "relaxed_in": "r²SCAN+U (U = 1.7 eV on Mn)", "before_relaxation": {"source": "a calculated one from the Materials Project", "space_group": "P-1", "cell": {"a": 5.175, "b": 5.55, "c": 7.259, "alpha": 106.27, "beta": 107.78, "gamma": 101.54}, "sites": [["Li", "2i", 0.2518, 0.6141, 0.1757], ["Mn", "1a", 0, 0, 0], ["Mn", "1b", 0, 0, 0.5], ["H", "2i", 0.3607, 0.0802, 0.344], ["P", "2i", 0.3288, 0.6274, 0.7655], ["O", "2i", 0.1226, 0.6438, 0.8802], ["O", "2i", 0.1568, 0.9608, 0.2766], ["O", "2i", 0.2908, 0.7745, 0.6136], ["O", "2i", 0.312, 0.333, 0.6601], ["O", "2i", 0.357, 0.2564, 0.0674]]}}, "notes_on_the_results": {"notes": ["Through its 5 O, Li shares edges with 1 Li, 2 Mn and 1 P, and corners with 2 Mn and 2 P. Through its 6 O, Mn1 shares edges with 4 Li, and corners with 2 Mn (Mn–O–Mn 130°) and 4 P. Through its 6 O, Mn2 shares corners with 4 Li, 2 Mn (Mn–O–Mn 130°) and 4 P. Through its 4 O, P shares an edge with 1 Li, and corners with 2 Li and 4 Mn.", "Occupations of the d shells' natural orbitals, out of 1 for each spin, with U = 1.7 eV on Mn: Mn1, majority 1.00 × 2, 0.99, 0.98, 0.43 and minority 0.23, 0.14, 0.07 × 2, 0.05; Mn2, majority 1.00, 0.99 × 2, 0.98, 0.44 and minority 0.23, 0.13, 0.07, 0.05, 0.04.", "The electrons with a U may settle in several states, and this is the lowest that a search found in this cell."]}, "run_times": {"relaxation_and_ground_state": ["The learned potential PET-OMat, first guess at the structure, which DFT may not use (18 atoms): 17 s on 4 vCPUs (AMD EPYC).", "r²SCAN+U single point, 24 runs (spin-polarised): from 8 s (18 atoms, 60 k-points) to 64 s (36 atoms, 60 k-points, light settings) on 16 vCPUs, summing to 8.9 min.", "r²SCAN+U search for the lowest filling of the orbitals, 2 runs (spin-polarised, light settings): 27 s (18 atoms, 18 k-points) and 42 s (36 atoms, 8 k-points) on 4 vCPUs (Intel Xeon).", "r²SCAN+U relaxation (18 atoms, 120 k-points, spin-polarised, 7 steps): 17 s on 16 vCPUs (AMD EPYC).", "r²SCAN+U single point with band energies, 2 runs (36 atoms, 120 k-points, spin-polarised): 58 s (bands at 15 k-points) and 2.7 min (bands at 130 k-points) on 16 vCPUs (Intel Xeon).", "Together these used 3.5 vCPU-hours."]}}